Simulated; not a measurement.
{"formula": "FeCoNiPt", "space_group": "Pmmm", "property": "optical response and colour of a metal", "method": {"name": "r²SCAN", "program": "dft", "known_error": "In our tests on 21 metals, its reflectance near 633 nm missed the measured one by 4 percentage points in the median, but by 19 to 28 in copper, TiN and AuAl₂, and in an earlier test by 38 in VN."}, "notes": ["The spectrum is that of independent particles, without local fields or spin–orbit coupling. The free electrons' damping isn't calculated, but taken as 0.1 eV. The transitions between bands are smeared by 0.1 eV, and their lifetimes, which would smooth peaks and dips, are left out.", "A reflectance is a flat surface's at normal incidence, and the colour is that of its mirror reflection in daylight. They and ε are means over polarisations. The film is free-standing and has that mean ε, and the sunlight is AM1.5G. The sphere is far smaller than the wavelength, and a value for a range is a mean over photon energy.", "These are the figures of the magnetic order that is given, and can change much with that order. The plasma energy and colour can be far off if the moments are false.", "The lowest plasmon is taken as the first energy at which ε₁ rises through zero with an ε₂ under 2, or under 5 if that zero is sharp.", "The remaining notes are on the crystal's structure and ground state.", "r²SCAN puts the magnetic metals Cr, Fe and Co too low in energy beside many of their compounds, so one that has been made can seem unstable, most of all where that element is among its competing phases.", "r²SCAN can give a metal moments that are too large, or that the real one lacks, and can choose the wrong order."], "structure": {"cell": {"a": 3.609, "b": 3.665, "c": 3.723}, "sites": [["Fe", "1a", 0, 0, 0], ["Co", "1f", 0.5, 0.5, 0], ["Ni", "1d", 0.5, 0, 0.5], ["Pt", "1g", 0, 0.5, 0.5]], "relaxed_in": "r²SCAN", "starting_structure": "a calculated one from the Alexandria database"}, "values": {"unscreened_plasma_energy_of_free_electrons_eV": 6.23, "least_unscreened_plasma_energy_over_polarisations_eV": 6.04, "polarisation_of_plasmon_and_onset": "none, as they are those of the mean ε", "lowest_plasmon_eV": null, "interband_onset_eV": null, "reflectance_percent": {"450 nm": 65, "550 nm": 64, "633 nm": 65, "650 nm": 64}, "permittivity_at_633_nm": {"ε1": -5.7, "ε2": 33}, "interband_ε2": {"0.5 eV": 28, "0.75 eV": 18, "1 eV": 21, "1.25 eV": 33, "1.5 eV": 35, "2 eV": 32, "3 eV": 15, "5 eV": 5.9}, "plasmonic_quality_−ε1/ε2_at_633_nm": 0.17, "colour_CIELAB": {"L*": 84, "a*": 1, "b*": -1, "C*": 1}, "sunlight_absorbed_by_an_opaque_piece_percent": 35, "daylight_through_a_10_nm_film_percent": 14, "width_of_hyperbolic_range_eV": 0.0, "absorption_of_a_small_sphere_in_water_um2_per_um3": {"400 to 700 nm": 11, "700 to 1350 nm": 4.2}, "mean_interband_ε2_from_800_to_2500_nm": 26}, "ground_state": {"method": "r²SCAN", "program": "dft", "energy_above_hull_meV_per_atom": 5, "magnetic_order": "ferromagnetic"}, "notes_on_the_results": {"notes": ["The free electrons' plasma energy is 6.23 eV (6.2 along a, 6.0 along b and 6.5 along c). The mean ε₁ first rises through zero at 1.04 eV, but with an ε₂ of 26 that is too damped to count as a plasmon. The mean ε has no plasmon up to 24 eV.", "Up to 8 eV, the mean ε₂ of the transitions between bands has a local peak of 36 at 1.8 eV. It is already over 1 at 0.3 eV, the lowest energy that is looked at, so no onset is given.", "At 633 nm, depending on the polarisation, it reflects 66% along a, 65% along b and 63% along c, a contrast of 3 points.", "The absorption of a small sphere of it in water has no strong, clear peak between 0.5 and 5 eV, but rises to 88 μm² per μm³ by 5 eV. The sphere's plasmon needs ε₁ near −3.5 and a small ε₂.", "From 1.00 eV to 1.18 eV, ε₁ is negative for one polarisation and positive for another, and that is the widest of several such stretches. But to count as hyperbolic it has to be larger in size than ε₂ in both, and no such range is 0.05 eV wide. Within that stretch it comes nearest at 1.08 eV, where ε is 6.0 + 29i along a, 5.7 + 33i along b and −4.5 + 23i along c."]}, "run_times": {"this_property": ["r²SCAN single point with independent-particle optics (4 atoms, 4,056 k-points, 2,028-point k-mesh for the optics, 77 bands, k·p interpolation between the k-points, spin-polarised): 59 s on 16 vCPUs (AMD EPYC)."]}}